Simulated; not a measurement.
{"formula": "Mg2CdS3", "space_group": "Fdd2", "property": "point defect", "of": {"defect": "Li on Cd's site"}, "method": {"name": "r²SCAN supercell at one k-point, searched from several starting structures in PBEsol, corrected for its size, and set against HSE06's band edges", "program": "VASP 6.6.1, with our DFT code for the band edges and the permittivity, and pydefect 0.10.1 for the correction", "known_error": "Twenty-four acceptors' levels were 0.26 eV from measured ones on average, and mostly too deep, and localised holes were up to 0.8 eV too deep; formation energies were 0.5 eV off for Schottky and Frenkel pairs, nearly all in halides, and a like calculation of neutral oxygen vacancies was 0.8 eV off."}, "notes": ["Charges from +3 to −1 were calculated, in a supercell of 72 atoms whose images lie 11.5 Å apart. There, at one mean-value k-point, away from Γ, VASP relaxed 15 defect structures with PBEsol, and then, with r²SCAN, the best at each charge that the defect held. A relaxation stops, often at its first step in the second functional, once it is predicted to gain under 4 meV more in the first or 8 meV in the second, and that gain is counted. One that runs out of steps may have up to 50 meV left. The size correction (after Kumagai and Oba) uses a static permittivity of 7.0 to 7.1 by axis.", "This Li has no valence electron left to give once the defect's charge is −1, so at +1 the further holes are on the host's atoms. Only the nearest neighbours are listed, so longer bonds may be left out. HSE06 often makes so wide a gap too narrow, by a few tenths of an eV or, in the widest, by over 2 eV, so levels may lie further from one edge or both than is given, and one just inside the true gap may be missed. The edges' error also passes into the formation energies of charged states, and of those with a shallow or localised carrier.", "The remaining notes are on the crystal's structure and ground state.", "The gap in r²SCAN is typically 20 to 30% too narrow, by our tests."], "caution": "Some of these results are doubtful; see the notes after them.", "structure": {"cell": {"a": 8.102, "b": 24.308, "c": 11.464}, "sites": [["Mg", "8a", 0, 0, 0], ["Mg", "8a", 0, 0, 0.4994], ["Mg", "16b", 0.0008, 0.166, 0.4989], ["Cd", "16b", 0.0007, 0.3319, 0.4992], ["S", "16b", 0.0003, 0.2464, 0.3703], ["S", "16b", 0.0077, 0.0814, 0.8751], ["S", "16b", 0.0073, 0.4171, 0.8775]], "relaxed_in": "r²SCAN", "starting_structure": "a calculated one from the Alexandria database"}, "values": {"host_band_gap_eV": 3.57, "stable_charges": [1, 0, -1], "transition_levels": [{"charges": "+1/0", "above_valence_band_eV": null, "below_conduction_band_eV": null}, {"charges": "0/-1", "above_valence_band_eV": 1.04, "below_conduction_band_eV": 2.53, "kind": "hole localised at the defect"}], "formation_energy_with_fermi_level_at_valence_band_top_eV": {"+1": 0.73, "0": 1.14, "-1": 2.18}, "formation_energy_with_fermi_level_in_mid_gap_eV": 0.39, "growth_for_these_energies": {"favours_the_defect": "most", "chemical_potentials_from_elements_at_0_K_eV": {"Li": -2.27, "Cd": -1.62}, "in_equilibrium_with": ["the phases into which the crystal would decompose, in its place", "elemental S", "solid CdS from the Materials Project", "solid Li₂S from the Materials Project"]}, "unpaired_electrons": {"+1": 0, "0": 1, "-1": 0}, "capture_of_a_carrier": {"charge_before": 0, "captures": "electron", "zero_phonon_line_eV": 2.53, "relaxation_energy_eV": 0.86, "mean_phonon_energy_meV": 31, "huang_rhys_factor": 27.8, "classical_barrier_to_nonradiative_capture_eV": 0.82, "emission_peak_if_radiative_eV": 1.67, "emission_width_at_300_K_eV": 0.52}}, "ground_state": {"method": "r²SCAN", "program": "our DFT code", "energy_above_hull_meV_per_atom": 21, "magnetic_order": "none"}, "notes_on_the_results": {"notes": ["Aligned by the mean electrostatic potential, HSE06's valence-band top lies 0.42 eV below r²SCAN's, and its conduction-band bottom 0.08 eV above r²SCAN's, whose gap is 3.07 eV with the supercell's settings. Unless it is said below, a deep level stays put while those edges move, so its depth changes by that edge's shift.", "The level (+1/0) isn't settled, since if the localised hole comes out too deep, it comes out too near the valence band. The crossing (+1/−1) doesn't depend on that, and lies 0.73 eV above the valence-band top. At the level (0/−1) the hole is localised on a single S (one with 1 Li and 3 Mg neighbours). Its energy is taken from the orbital that it empties, in the distorted cell with that orbital filled, since r²SCAN would spread it out, and moves with the valence-band top from r²SCAN to HSE06.", "At a charge of −1, it has 4 S at 2.47 Å, where Cd had 4 S at 2.55 Å. At a charge of +1, it has 4 S at 2.34 to 2.47 Å, where Cd had 4 S at 2.55 Å, and lies 0.4 Å off the site, and 2 S atoms have moved 1.0 to 1.1 Å off their sites, and two S have formed a bond of 2.12 Å. At a charge of 0 the defect has the localised hole. 82% of its orbital is on one S. The S's 3 bonds to Mg, of 2.41 Å, lengthen by 0.11 Å, and its bond to Li, of 2.47 Å, lengthens by 0.82 Å. The S moves 0.43 Å relative to those neighbours.", "These energies put the crystal 21 meV per atom above its competing phases of other formulas, which is within the functional's error, so it is taken as level with them, which narrows the chemical potentials' range or fixes them.", "At a charge of 0 the defect can capture an electron from the conduction-band bottom, which frees 2.53 eV. The atoms then move, by 3.2 amu^½ Å in mass-weighted distance, and give 0.86 eV to phonons, so the emission peaks at 1.67 eV. Of that relaxation, 0.15 eV is the correction for the cell's size, mostly for the ions' polarisation beyond it. The motion and its forces are only those within the cell. By the forces that set off that motion, the phonons' mean energy is 31 meV, and so the Huang–Rhys factor is 28. That makes the band 0.38 eV wide at half its height in the cold, and 0.52 eV at 300 K. The two states' parabolas cross 0.82 eV up, which is the classical barrier to capture without light. Any error in HSE06's gap passes into these energies. Stiff modes rule the phonons' mean energy, so the Huang–Rhys factor is a lower bound. In our tests in GaN, this method's emission peaks were 0.15 to 0.9 eV too low.", "These numbers aren't settled, and are only for information. Counted from the valence-band top, the runs put the level (+1/0) at 0.41 eV.", "With the Fermi level less than 1.39 eV below the conduction-band bottom its energy is below zero, so it would form until it had pushed the Fermi level back."]}, "run_times": {"this_property": ["Our DFT code, r²SCAN single point (24 atoms, 25 k-points): 18 s on 4 vCPUs (Intel Xeon 6975P-C).", "Our DFT code, HSE06 single point (24 atoms, 15 k-points): 1.9 min on 16 vCPUs (Intel Xeon).", "Our DFT code, r²SCAN single point with band energies (24 atoms, 32 k-points, bands at 4 k-points): 29 s on 4 vCPUs (Intel Xeon 6975P-C).", "Our DFT code, r²SCAN DFPT Γ-point phonons, permittivity and Born charges with their ground state (24 atoms, 25 k-points, further k-points of its own for the field's response): 98 s on 16 vCPUs (AMD EPYC).", "pydefect, finite-size charge corrections, 19 runs: 2 to 3 s each on 4 vCPUs (AMD EPYC), summing to 45 s.", "Its runs, timed or not, include those on the perfect crystal, and any on an element, but not those behind its hull of competing phases."]}}